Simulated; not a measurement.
{"formula": "Hg2PaF6", "space_group": "P-31m", "property": "Bader charges", "method": {"name": "r²SCAN, with Bader's analysis of the density", "program": "our DFT code", "known_error": "In our tests on over 100 crystals, our DFT code's and VASP's mean charges of an element differed by 0.01 e in the median, and by about 0.3 e at most, in perchlorates, where our DFT code's match a calculation with all the electrons."}, "notes": ["A Bader charge is not an oxidation state: in a salt it's usually smaller, and in an alloy it also counts how the atoms share the space.", "Our own script averages the atoms' charges, and gives any maximum of the density on a bond between two like atoms of a non-metal or metalloid to those atoms.", "Electrons between the atoms, as in an electride, count as an atom's unless the density has a maximum there.", "The values leave out spin–orbit coupling.", "The remaining notes are on the crystal's structure and ground state.", "Few compounds of Pa have been made, so a missing competing phase is likelier than usual."], "caution": "The crystal's structure or ground state is in some doubt; see the notes after the results.", "values": {"mean_charges_e": {"Hg": 0.46, "Pa": 3.28, "F": -0.7}, "mean_basin_volumes_Å3": {"Hg": 27.8, "Pa": 15.5, "F": 14.9}}, "structure": {"cell": {"a": 5.015, "c": 7.385}, "sites": [["Hg", "2c", "1/3", "2/3", 0], ["Pa", "1b", 0, 0, 0.5], ["F", "6k", 0.3322, 0, 0.326]], "relaxed_in": "r²SCAN", "starting_structure": "a calculated one from the Alexandria database"}, "ground_state": {"method": "r²SCAN", "program": "our DFT code", "energy_above_hull_meV_per_atom": 38, "magnetic_order": "none"}, "notes_on_the_results": {"notes": ["The remaining notes are on the crystal's structure and ground state.", "The crystal's relaxation moved far from the starting structure.", "r²SCAN puts the filled 5f levels of protactinium too high and the empty ones too low, which can close a gap. Such salts are usually insulators, so the real crystal may well have a gap."]}, "run_times": {"this_property": ["Our DFT code, r²SCAN single point with Bader charges (9 atoms, 700 k-points): 11 s on 4 vCPUs (AMD EPYC)."]}}